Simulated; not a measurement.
{"formula": "LaAc3S6", "space_group": "R-3", "property": "orbital make-up of the electronic states", "method": {"name": "r²SCAN+rVV10, with Löwdin's projections of the states", "program": "our DFT code", "known_error": "In our tests on 61 crystals, our DFT code and VASP agreed within 0.05 eV on a centre and 1 point on a share nine times in ten, but another choice of orbitals often changes a share by 10 to 60% of itself, and typically moves a centre by 0.1 eV, or by 0.3 for an early metal's d and 0.7 for a metal's p."}, "notes": ["Our DFT code projects the states on free atoms' orbitals, made orthogonal by Löwdin's method, and our own script averages over energy, so counts and shares are approximate.", "A shell's centre is the mean energy of the middle 80% of its filled states, over all its element's atoms, and its marks are the means around their 10% and 90% points. Its count includes its share of the bonds, so a formally empty shell has one too.", "The shares of the highest filled and the lowest empty state are means over any states that are degenerate with them. Those within 0.3 eV can differ, since a flatter band nearby can outweigh that state.", "The rest of the states lies in shells that aren't named, such as most elements' outer s, or in no orbital, as between the atoms. Most metals' empty p shells aren't projected on, so their neighbours' counts and shares take in part of that weight.", "The d shells of La and Ac are wide enough to take in part of the neighbours' states, so their weight in the filled states can be too high.", "The f shell of La is empty in the free atom, so its count is mixed in from other states, and its weight in the filled states depends much on the projection.", "The f shell of Ac is empty in the free atom, so its count is mixed in from other states, and its weight in the filled states depends much on the projection.", "The values leave out spin–orbit coupling.", "The remaining notes are on the crystal's structure and ground state.", "The gap in r²SCAN+rVV10 is typically 20 to 30% too narrow, by our tests."], "values": {"filled_shells": {"La 5d": {"electrons_per_atom": 1.7, "centre_eV": null, "lower_mark_eV": null, "upper_mark_eV": -0.9}, "La 4f": {"electrons_per_atom": 0.2, "centre_eV": -0.66, "lower_mark_eV": -3.4, "upper_mark_eV": -0.1}, "Ac 6d": {"electrons_per_atom": 1.7, "centre_eV": null, "lower_mark_eV": null, "upper_mark_eV": -0.7}, "Ac 5f": {"electrons_per_atom": 0.4, "centre_eV": -1.93, "lower_mark_eV": -10.4, "upper_mark_eV": -0.3}, "S 3p": {"electrons_per_atom": 4.7, "centre_eV": -1.17, "lower_mark_eV": -2.2, "upper_mark_eV": -0.3}}, "shares_within_0.3_eV_of_the_valence_band_top_percent": {"S 3p": 87, "Ac 5f": 5, "Ac 6d": 2, "La 4f": 2, "La 5d": 1, "the rest": 3}, "shares_within_0.3_eV_of_the_conduction_band_bottom_percent": {"Ac 6d": 52, "La 5d": 22, "La 4f": 7, "Ac 5f": 6, "S 3p": 6, "the rest": 7}, "shares_of_the_highest_filled_state_percent": {"S 3p": 87, "Ac 5f": 4, "La 4f": 4, "Ac 6d": 2, "the rest": 3}, "shares_of_the_lowest_empty_state_percent": {"Ac 6d": 59, "La 5d": 22, "Ac 5f": 6, "S 3p": 5, "La 4f": 2, "the rest": 6}}, "structure": {"cell": {"a": 12.438, "c": 14.535}, "sites": [["La", "3a", 0, 0, 0], ["La", "3b", 0, 0, 0.5], ["Ac", "18f", 0.0451, 0.2686, 0.2041], ["S", "18f", 0.0244, 0.213, 0.4022], ["S", "18f", 0.0303, 0.19, 0.8758]], "relaxed_in": "r²SCAN+rVV10", "starting_structure": "a calculated one from the Alexandria database"}, "ground_state": {"method": "r²SCAN+rVV10", "program": "our DFT code", "energy_above_hull_meV_per_atom": 89, "magnetic_order": "none"}, "notes_on_the_results": {"notes": ["Part of La 5d lies far down, among the s bands, which pull its lower mark down to −10.8 eV, and can pull its centre too, which comes out at −2.63 eV, so neither is given as a value.", "Part of Ac 6d lies far down, among the s bands, which pull its lower mark down to −11.0 eV, and can pull its centre too, which comes out at −2.90 eV, so neither is given as a value.", "Energies are from the valence-band top, and states are counted down to −12 eV, or −17 for La 5d, Ac 6d and S 3p. A shell may have gaps between its marks, so its centre is a mean and needn't be a level. Weight in a distant band can pull a mark far out, and the centre too.", "r²SCAN puts the empty f levels of La and Ac too low, so their share of the lowest empty states can be too high."]}, "run_times": {"this_property": ["Our DFT code, r²SCAN+rVV10 single point with density of states (20 atoms, 3×3×3 k-mesh, 7×7×7 k-mesh for the density of states): 1.7 min on 16 vCPUs (Intel Xeon)."]}}